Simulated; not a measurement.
{"formula": "La2Pd3Ga9", "space_group": "C2/c", "property": "Bader charges", "method": {"name": "r²SCAN, with Bader's analysis of the density", "program": "our DFT code", "known_error": "In our tests on over 100 crystals, our DFT code's and VASP's mean charges of an element differed by 0.01 e in the median, and by about 0.3 e at most, in perchlorates, where our DFT code's match a calculation with all the electrons."}, "notes": ["Sites are numbered by element in the order of the structure's list, and are given only where an element's atoms differ by 0.05 e or more.", "A Bader charge is not an oxidation state: in a salt it's usually smaller, and in an alloy it also counts how the atoms share the space.", "Our own script averages the atoms' charges, and gives any maximum of the density on a bond between two like atoms of a non-metal or metalloid to those atoms.", "Electrons between the atoms, as in an electride, count as an atom's unless the density has a maximum there."], "values": {"mean_charges_e": {"La": 1.37, "Pd": -0.87, "Ga": -0.01}, "charges_of_unlike_sites_e": {"Ga1": -0.03, "Ga2": -0.04, "Ga3": -0.02, "Ga4": 0.07, "Ga5": -0.06}, "mean_basin_volumes_Å3": {"La": 21.6, "Pd": 19.9, "Ga": 16.8}}, "structure": {"cell": {"a": 13.429, "b": 7.744, "c": 10.709, "beta": 114.27}, "sites": [["La", "8f", 0.1672, 0.0833, 0.2514], ["Pd", "4c", 0.25, 0.25, 0], ["Pd", "8f", 0.0848, 0.2473, 0.5017], ["Ga", "4e", 0, 0.3809, 0.25], ["Ga", "8f", 0.0585, 0.0907, 0.9256], ["Ga", "8f", 0.1004, 0.3183, 0.749], ["Ga", "8f", 0.1021, 0.4174, 0.0622], ["Ga", "8f", 0.2205, 0.4208, 0.4241]], "relaxed_in": "r²SCAN", "starting_structure": "a calculated one from the Alexandria database"}, "ground_state": {"method": "r²SCAN", "program": "our DFT code", "energy_above_hull_meV_per_atom": 52, "magnetic_order": "none"}, "run_times": {"this_property": ["Our DFT code, r²SCAN single point with Bader charges (28 atoms, 200 k-points): 77 s on 16 vCPUs (Intel Xeon)."]}}